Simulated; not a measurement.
{"fragment": "Al(C2H5)F2", "formula": "AlC2H5F2", "face": "CoAl(110)", "about": "Part of a network of reactions for the thermal atomic layer deposition of CoAl on itself. The slab was cut from the crystal at rev-vdW-DF2's lattice (a = 2.839 Å), and is 6.2 Å thick, with its lowest 50% of atoms held and Al and Co outermost. It's the face that NiAl and RhAl have lowest in rev-vdW-DF2, and its surface energy is 5% above that of CoAl's own lowest, (210), at the middle of the film's range of chemical potentials. In rev-vdW-DF2's tests of this slab with Cl, CO and an adatom, a finer k-mesh than the energies' moved an energy of adsorption by up to 0.02 eV (0.8%), a wider cell (where the site was the same) by 0.006 eV (0.3%), and more held layers by 0.04 eV (1.9%), where the percentages are of those energies' mean size. The clean slab has no moment in rev-vdW-DF2, but r²SCAN+rVV10 has a magnetic state that is 41 meV an atom lower, which isn't used.", "method": "Plane-wave PAW DFT. rev-vdW-DF2 made the structures and vibrations, from starts that learned potentials proposed, and r²SCAN+rVV10, optB88-vdW and RPBE are single points on those structures. optB88-vdW is close kin to rev-vdW-DF2, so their agreement shows little, and RPBE has no dispersion, so it binds large fragments too weakly. A star marks what is adsorbed. Each fragment is alone in its cell on a clean face, where a film that grows is crowded and rough. Energies are electronic, with no zero-point energy unless they say so. The slab is Al32Co32, with its lowest 32 atoms held, in a cell of 0.91 nm² by 25 Å, with a dipole correction. Its k-mesh is 2×2 shifted for structures and 3×3 shifted for energies, which are extrapolated from a Gaussian smearing of 0.2 eV. Each energy had a search for lower electronic states. rev-vdW-DF2's also tested for a magnet, and the other methods have spin only where it found one. Free molecules and solids were relaxed in rev-vdW-DF2 too, in cells and meshes of their own, and each method has one cutoff for them and the slab. Atoms count as bonded within 1.22 times the sum of their covalent radii plus 0.1 Å, and hollows of different stacking aren't told apart. Wavenumbers are with the slab held still, so by the reduced mass the stretch of a bond to one of its atoms is too low, by up to about half where that atom is much the lighter.", "search": "The learned potential PET-MAD relaxed 112 starts, which were made by docking it at random sites. It then tried 96 changes to the lowest. Another learned potential relaxed 144 more starts. DFT relaxed 5 of the proposed structures.", "known_errors": ["Against 9 binding energies of H, O and small molecules on Ru, Rh and Ir, derived from measurements, the mean absolute error was 0.33 eV (29% of the mean size) in rev-vdW-DF2, 0.49 (43%) in r²SCAN+rVV10, 0.33 (29%) in optB88-vdW and 0.29 (25%) in RPBE. In rev-vdW-DF2, all of them were too strong. RPBE's error is mostly that of NH₃ and two alkanes, which it binds too weakly or not at all. In rev-vdW-DF2, 7 differences between them of over 0.2 eV (0.61 on average) were 25% off, and 100% had the right sign. So rev-vdW-DF2 missed our pass mark (0.2 eV and 25%, with differences under 50% off and 85% right in sign). Trends between faces are barely tested. No measured case had a halogen, a precursor or a large ligand, or was on Mo or a compound.", "In all 26 whole reactions that were checked against tabulated enthalpies (of metal halides, carbonyls and RuO₄), all four methods put the way from the gaseous precursor to the film too far uphill, by a mean 1.6 to 1.9 eV a molecule (47% to 57% of the mean size). Their spread doesn't show this error, and how it's shared among the steps is unknown.", "A random 75 early fragments were searched again, about three times as hard and from another seed. In rev-vdW-DF2 that found a state over 0.1 eV lower (3% of a mean formation energy) in 6 of them, by at most 0.8 eV. The larger ones among them had had about 50 to 65 starts on PET-MAD, where later ones have 112."], "first_starts_that_became_something_else_on_PET-MAD": {"AlF2* + C2H5*": 3, "Al(C2H5)F* + F*": 1}, "adsorption_energy_eV": {"reaction": "Al(C2H5)F2(g) → Al(C2H5)F2*", "rev-vdW-DF2": -1.76, "r²SCAN+rVV10": -1.95, "optB88-vdW": -1.85, "RPBE": -0.92, "range": "1.03 eV, 64% of their mean size (0.19 eV without RPBE)", "signs": "agree"}, "formation_energy_eV": {"reaction": "Al(solid) + 2 CH4(g) + 2 HF(g) → Al(C2H5)F2* + 2.5 H2(g)", "rev-vdW-DF2": -3.01, "r²SCAN+rVV10": -3.07, "optB88-vdW": -3.4, "RPBE": -1.87, "range": "1.53 eV, 54% of their mean size (0.39 eV without RPBE)", "signs": "agree"}, "desorption": {"about": "Whole, by detailed balance with an ideal gas, assuming that every collision sticks with no barrier, on 15 sites a nm². It may react sooner. The adsorbate's atoms vibrate harmonically on a rigid slab, with imaginary modes and those under 50 cm⁻¹ raised to that, which understates the entropy of what is loosely bound.", "°C": [200, 300, 400], "rev-vdW-DF2_zero_point_change_on_adsorbing_eV": 0.01, "free_energy_of_adsorption_at_10_Pa_eV": {"rev-vdW-DF2": [-0.38, -0.1, 0.18], "r²SCAN+rVV10": [-0.57, -0.29, -0.01], "optB88-vdW": [-0.46, -0.18, 0.09], "RPBE": [0.46, 0.74, 1.01]}, "log10_rate_constant_per_s": {"rev-vdW-DF2": [-0.1, 3.0, 5.2], "r²SCAN+rVV10": [-2.1, 1.4, 3.8], "optB88-vdW": [-1.0, 2.3, 4.5], "RPBE": [8.8, 10.4, 11.4], "range": [10.9, 9.0, 7.6], "range_without_RPBE": [2.0, 1.6, 1.4]}}, "in_rev-vdW-DF2": {"bonded": "Al to 2 Al and 1 Co; F to 1 Al (×2)", "bonds_to_the_slab_Å": {"Al1–Co(s)": [2.38], "Al1–Al(s)": [2.83, 2.83], "F9–Al(s)": [1.92], "F10–Al(s)": [1.93]}, "own_bonds_Å": {"Al1–C2": 1.96, "C2–C5": 1.53, "Al1–F9": 1.84, "Al1–F10": 1.83}, "bader_charge_e": -0.37, "bader_charges_e": {"Al1": 2.23, "C2": -0.66, "C5": 0.03, "F9": -0.95, "F10": -0.95}, "work_function_eV": {"clean": 5.0, "with_it": 4.99}, "d_band_centre_of_the_bonded_atoms_when_clean_eV": -0.72, "largest_move_of_a_slab_atom_Å": 0.21, "wavenumbers_cm-1": "42 60 90 105 115 142 207 213 228 263 293 341 461 487 608 626 899 930 985 1164 1212 1362 1392 1438 1454 2903 2913 2949 2964 2979", "poses_and_their_eV_above_it_on_the_structures_mesh": [["Al to 2 Al and 1 Co; F to 1 Al (×2)", 0.0], ["Al to 2 Al and 2 Co; F to 1 Al; F to 1 Co", 0.19], ["Al to 2 Al and 2 Co; F to 1 Al; F to 1 Co", 0.25]], "structure_Å": "Al1 0.00 0.00 2.10; C2 -0.86 0.68 3.73; H3 -0.22 0.38 4.58; H4 -1.82 0.15 3.87; C5 -1.08 2.20 3.74; H6 -1.52 2.55 4.69; H7 -1.77 2.52 2.94; H8 -0.14 2.75 3.60; F9 1.80 0.35 2.10; F10 0.26 -1.81 2.11; Al(s) 2.07 0.29 0.20; Al(s) 0.41 -2.06 0.20; Co(s) -0.41 0.29 -0.23"}, "run_times": ["a search for a fragment's poses with the learned potential PET-MAD (74 atoms): 518 s on 16 vCPUs (AMD EPYC).", "relaxations with a learned potential, and not DFT (74 atoms): 36 s on one shared H100.", "rev-vdW-DF2 relaxation of a slab, 6 runs (64 to 74 atoms): 17 to 150 s each on 16 vCPUs (AMD EPYC).", "rev-vdW-DF2 single point on a slab, with a search for lower electronic states, 3 runs (64 to 74 atoms): 11 to 431 s each on 16 vCPUs (AMD EPYC, Intel Xeon).", "r²SCAN+rVV10 single point on a slab, with a search for lower electronic states, 2 runs (64 to 74 atoms): 66 to 81 s each on 16 vCPUs (AMD EPYC).", "optB88-vdW single point on a slab, with a search for lower electronic states, 2 runs (64 to 74 atoms): 23 to 96 s each on 16 vCPUs (AMD EPYC, Intel Xeon).", "RPBE single point on a slab, with a search for lower electronic states, 2 runs (64 to 74 atoms): 18 to 29 s each on 16 vCPUs (AMD EPYC).", "rev-vdW-DF2 force constants of an adsorbate by finite differences in the DFT code, 2 runs (74 atoms): 302 to 330 s each on 16 vCPUs (AMD EPYC)."]}